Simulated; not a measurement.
{"formula": "La2Zn2Ge3", "space_group": "Cmcm", "property": "Bader charges", "method": {"name": "r²SCAN, with Bader's analysis of the density", "program": "our DFT code", "known_error": "In our tests on over 100 crystals, our DFT code's and VASP's mean charges of an element differed by 0.01 e in the median, and by about 0.3 e at most, in perchlorates, where our DFT code's match a calculation with all the electrons."}, "notes": ["A Bader charge is not an oxidation state: in a salt it's usually smaller, and in an alloy it also counts how the atoms share the space.", "Our own script averages the atoms' charges, and gives any maximum of the density on a bond between two like atoms of a non-metal or metalloid to those atoms.", "Electrons between the atoms, as in an electride, count as an atom's unless the density has a maximum there."], "structure": {"cell": {"a": 4.452, "b": 19.565, "c": 7.006}, "sites": [["La", "4c", 0, 0.046, 0.25], ["La", "4c", 0, 0.8383, 0.25], ["Zn", "8f", 0, 0.3178, 0.5641], ["Ge", "4c", 0, 0.2145, 0.25], ["Ge", "8f", 0, 0.4368, 0.0701]], "relaxed_in": "r²SCAN", "starting_structure": "a calculated one from the Alexandria database"}, "values": {"mean_charges_e": {"La": 1.41, "Zn": -0.03, "Ge": -0.92}, "mean_basin_volumes_Å3": {"La": 22.9, "Zn": 16.8, "Ge": 24.4}}, "ground_state": {"method": "r²SCAN", "program": "our DFT code", "energy_above_hull_meV_per_atom": 85, "magnetic_order": "none"}, "run_times": {"this_property": ["Our DFT code, r²SCAN single point with Bader charges (14 atoms, 320 k-points): 36 s on 16 vCPUs (Intel Xeon)."]}}